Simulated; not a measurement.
{"formula": "CrVMo2O6", "space_group": "R3", "property": "surface energy and band edges", "of": {"face": "(0 0 0 1)", "terminations": ["V, with 3 O at 1.00 Å beneath it as cut", "Mo, with 3 O at 0.96 Å and Cr at 1.98 Å beneath it as cut"]}, "method": {"name": "r²SCAN+U (U = 1 eV on Cr, 1 eV on V and 2.7 eV on Mo) on a slab", "program": "our DFT code"}, "notes": ["The cut breaks 13.0 Mo–O (2.13 Å) and 13.0 V–O (2.12 Å) bonds per nm², for the two new faces together.", "The slab's two sides differ, so its energy and stress are their means, and any pair of numbers is in the order of the terminations.", "With a U, the d or f electrons at a face may have several states, and no other was sought.", "The slab is bare and stoichiometric. A learned potential (PET-OMat) chose its cut.", "The remaining notes are on the crystal's structure and ground state.", "In r²SCAN+U, our DFT code puts Mo₂O₃, of which our lists have no measured sample, 0.2 eV per Mo below a mixture of Mo and MoO₂, with the metal at its fitted energy. VASP, whose U acts on other orbitals, puts it 0.1 eV above. So the energy of a reaction in which trivalent Mo changes its valence is unsure by a few tenths of an eV per Mo, which can bear on the energy above the hull.", "The gap in r²SCAN+U may be too narrow, but a U on Mo or W can also open a gap in a crystal that is really a metal.", "r²SCAN+U can choose the wrong magnetic order, or give one to a crystal that really has none."], "caution": "Some of these results are doubtful; see the notes after them.", "values": {"mean_surface_energy_J_per_m2": null, "ionisation_energy_eV": null, "electron_affinity_eV": null}, "structure": {"cell": {"a": 5.167, "c": 14.234}, "sites": [["Cr", "3a", 0, 0, 0], ["V", "3a", 0, 0, 0.4971], ["Mo", "3a", 0, 0, 0.1941], ["Mo", "3a", 0, 0, 0.6923], ["O", "9b", 0.0112, 0.3705, 0.2615], ["O", "9b", 0.0219, 0.7051, 0.0935]], "relaxed_in": "r²SCAN+U (U = 1 eV on Cr, 1 eV on V and 2.7 eV on Mo)", "starting_structure": "a calculated one from the Alexandria database", "slab": {"atoms": 60, "thickness_A": 28.5, "surface_cell": {"a": 5.17, "b": 5.17, "gamma": 120.0}}}, "ground_state": {"method": "r²SCAN+U", "program": "our DFT code", "energy_above_hull_meV_per_atom": 29, "magnetic_order": "antiferromagnetic", "kind_of_order_is_decided_in_this_method": false}, "notes_on_the_results": {"notes": ["As cut, the slab has an electric field inside, from a polar cut or from charge that passes between its sides, and it wasn't relaxed. Another termination of this face needn't have one. Such a field tilts a slab's levels, and makes its energy depend on its thickness. So its figures are unreliable, and none is given as a value.", "The remaining notes are on the crystal's structure and ground state.", "The magnetic order is undecided, since the lowest states are too close to rank with confidence."], "on_the_method": {"known_error": "None applies, since it gives no value."}}, "run_times": {"this_property": ["The learned potential PET-OMat, first guess at the structure, which DFT may not use (20 atoms): 10 s on 4 vCPUs (AMD EPYC).", "The learned potential PET-OMat, screening and relaxations of candidate slabs, 8 runs: from 8 s (at most 96 atoms) to 6.0 min (at most 200 atoms, 7 faces) on 16 vCPUs (AMD EPYC), summing to 17 min.", "Our DFT code, r²SCAN+U single point, 27 runs (spin-polarised): from 20 s (20 atoms, 90 k-points) to 18 min (60 atoms, 121 k-points, cell with vacuum) on 16 vCPUs, summing to 2.8 h.", "Our DFT code, r²SCAN+U single point, 4 runs (20 atoms, spin-polarised): from 23 s (48 k-points) to 37 s (80 k-points) on 4 vCPUs (AMD EPYC), summing to 1.9 min.", "Our DFT code, r²SCAN+U single point, 2 runs (44 k-points, spin-polarised, cell with vacuum): 33 min (120 atoms) and 85 min (160 atoms) on 32 vCPUs (Intel Xeon).", "Our DFT code, r²SCAN+U relaxation in a fixed cell, 10 runs (spin-polarised): from 34 s (20 atoms, 72 k-points, 5 steps) to 13 min (120 atoms, 9 k-points, cell with vacuum, 7 steps) on 16 vCPUs (Intel Xeon), summing to 48 min.", "Our DFT code, r²SCAN+U single point with band energies, 2 runs (120 atoms, 12 k-points, spin-polarised, cell with vacuum): 8.8 min (bands at 22 k-points) and 15 min (bands at 17 k-points) on 16 vCPUs.", "Our DFT code, r²SCAN+U single point with band energies (20 atoms, 32 k-points, bands at 1 k-point, spin-polarised): 11 s on 4 vCPUs (AMD EPYC).", "Our DFT code, HSE06 single point with band energies (20 atoms, 32 k-points, bands at 4 k-points, spin-polarised): 82 s on 16 vCPUs (AMD EPYC).", "Our DFT code, HSE06 single point, unfinished (80 atoms, 8 k-points, spin-polarised, cell with vacuum): 5.0 h on 32 vCPUs (AMD EPYC).", "Our DFT code, HSE06 single point (80 atoms, 4 k-points, spin-polarised, cell with vacuum): 2.4 h on 32 vCPUs (Intel Xeon).", "Together these used 371 vCPU-hours.", "These runs were for 10 cuts of its faces together."]}}